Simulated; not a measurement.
{"formula": "Rb2FeCrSe4", "space_group": "Fddd", "property": "Bader charges", "method": {"name": "r²SCAN+rVV10, with Bader's analysis of the density", "program": "our DFT code", "known_error": "In our tests on over 100 crystals, our DFT code's and VASP's mean charges of an element differed by 0.01 e in the median, and by about 0.3 e at most, in perchlorates, where our DFT code's match a calculation with all the electrons."}, "notes": ["A Bader charge is not an oxidation state: in a salt it's usually smaller, and in an alloy it also counts how the atoms share the space.", "Our own script averages the atoms' charges, and gives any maximum of the density on a bond between two like atoms of a non-metal or metalloid to those atoms.", "The remaining notes are on the crystal's structure and ground state.", "r²SCAN's large moments can open a gap in a chalcogenide or pnictide of Fe, Co or Ni that is really a metal, as FeSe is, though a real gap may also be over twice as wide.", "r²SCAN+rVV10 can choose the wrong magnetic order, or give one to a crystal that really has none."], "values": {"mean_charges_e": {"Rb": 0.82, "Fe": 0.91, "Cr": 1.14, "Se": -0.92}, "mean_basin_volumes_Å3": {"Rb": 28.7, "Fe": 13.3, "Cr": 11.9, "Se": 37.9}}, "structure": {"origin_choice": 2, "cell": {"a": 5.76, "b": 13.562, "c": 23.994}, "sites": [["Rb", "16g", 0.125, 0.125, 0.4456], ["Fe", "8a", 0.125, 0.125, 0.125], ["Cr", "8b", 0.125, 0.125, 0.625], ["Se", "32h", 0.1186, 0.2778, 0.93]], "relaxed_in": "r²SCAN+rVV10", "starting_structure": "a calculated one from the Alexandria database"}, "ground_state": {"method": "r²SCAN+rVV10", "program": "our DFT code", "energy_above_hull_meV_per_atom": 44, "magnetic_order": "antiferromagnetic"}, "run_times": {"this_property": ["Our DFT code, r²SCAN+rVV10 single point with Bader charges (16 atoms, 80 k-points, spin-polarised): 49 s on 16 vCPUs (AMD EPYC)."]}}